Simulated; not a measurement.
{"formula": "Ir4Zn5Ga", "space_group": "C2/m", "property": "electric field gradients and quadrupole couplings", "method": {"name": "r²SCAN", "program": "dft", "known_error": "These runs use's own PAW data, which differ from the ground state's."}, "notes": ["The gradients are for atoms at rest. Vzz is the tensor's principal value of largest size. A coupling is the size of eQVzz/h, for the isotope's tabulated quadrupole moment Q (Stone, IAEA, INDC(NDS)-0833, 2021). A site's number counts its element's sites in the structure's order.", "Spin–orbit coupling is left out, which can move the gradients at and beside Ir. In our tests it moved some heavy elements' by next to nothing, and Bi's in Bi₂Se₃ by over half."], "caution": "Some of these results are doubtful; see the notes after them.", "structure": {"cell": {"a": 12.864, "b": 4.235, "c": 5.224, "beta": 106.61}, "sites": [["Ir", "4i", 0.1978, 0, 0.7976], ["Ir", "4i", 0.4063, 0, 0.6046], ["Zn", "2a", 0, 0, 0], ["Zn", "4i", 0.2032, 0, 0.3038], ["Zn", "4i", 0.3953, 0, 0.0917], ["Ga", "2c", 0, 0, 0.5]], "relaxed_in": "r²SCAN", "starting_structure": "a calculated one from the Alexandria database"}, "values": {"sites": {"Ir1": {"Vzz_1e21_V_per_m2": 4.69, "asymmetry": 0.57, "Vzz_axis": "at 58° to its shortest bond (to Zn)", "isotope": "191Ir", "quadrupole_coupling_size_MHz": 92.6, "highest_NQR_line_MHz": 48.8}, "Ir2": {"Vzz_1e21_V_per_m2": 2.72, "asymmetry": 0.04, "Vzz_axis": "at 84° to its shortest bond (to Ga)", "isotope": "191Ir", "quadrupole_coupling_size_MHz": 53.7, "highest_NQR_line_MHz": 26.8}, "Zn1": {"Vzz_1e21_V_per_m2": -0.83, "asymmetry": 0.63, "isotope": "67Zn", "quadrupole_coupling_size_MHz": 2.46, "highest_NQR_line_MHz": 0.692}, "Zn2": {"Vzz_1e21_V_per_m2": 2.55, "asymmetry": 0.17, "isotope": "67Zn", "quadrupole_coupling_size_MHz": 7.51, "highest_NQR_line_MHz": 2.24}, "Zn3": {"Vzz_1e21_V_per_m2": 2.07, "asymmetry": 0.74, "isotope": "67Zn", "quadrupole_coupling_size_MHz": 6.09, "highest_NQR_line_MHz": 1.68}, "Ga": {"Vzz_1e21_V_per_m2": 6.85, "asymmetry": 0.01, "isotope": "69Ga", "quadrupole_coupling_size_MHz": 28.3, "highest_NQR_line_MHz": 14.2}}}, "ground_state": {"method": "r²SCAN", "program": "dft", "energy_above_hull_meV_per_atom": 84, "magnetic_order": "none"}, "notes_on_the_results": {"notes": ["By Löwdin's projections in the DFT code, Ir1's d orbitals hold 8.48 electrons, and dxy + dx²−y² − (dxz + dyz)/2 − dz² is −0.09, with z along the axis of Vzz; Ir2's d orbitals hold 8.45 electrons, and dxy + dx²−y² − (dxz + dyz)/2 − dz² is −0.07, with z along the axis of Vzz. These counts move charge from anions to cations, so they compare only between sites with like neighbours, and to about 0.03 electron. A positive imbalance makes Vzz more positive, but uneven p orbitals, which aren't counted, often outweigh it.", "The gradient at Ir1 and Ir2 is less sure than the known error says.", "At Zn1, Zn2, Zn3 and Ga, a coarser mesh of k-points may change the gradient by up to a quarter, or by 0.04 × 10²¹ V/m² where it is small."]}, "run_times": {"this_property": ["r²SCAN single point with electric field gradients (10 atoms, 3,120 k-points): 22 s on 16 vCPUs (AMD EPYC).", "r²SCAN single point with electric field gradients on a coarser k-mesh as a check (10 atoms, 1,500 k-points): 1.9 min on 4 vCPUs (Intel Xeon).", "r²SCAN single point (10 atoms, 768 k-points): 18 s on 16 vCPUs (AMD EPYC).", "Together these used 18 vCPU-minutes."]}}